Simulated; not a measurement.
{"formula": "Ca3Ga2Ge2", "space_group": "C2/m", "property": "relaxed structure and formation energy", "method": {"name": "r²SCAN", "program": "dft", "known_error": "On alloys and other crystals with few anions or none in our tests, it missed measured formation enthalpies by 0.05 eV per atom and volumes by 1.5% on average. Its competing phases and elements may have used any of our builds. Put on one zero, their energies agreed within 0.13 meV per atom in nine of ten, but about one magnetic run in fifty ended in another state."}, "notes": ["A learned potential took the relaxation's first steps, and DFT finished it. No distortion of lower symmetry was looked for, except any that an order of spins or orbitals brings, so the crystal may be unstable against one.", "The hull is built from a list of measured and predicted phases of these elements, in the same method. Most of those were relaxed by a learned potential and then loosely by DFT, which in a few left the potential's cell as it was.", "The states at the Fermi level are averaged over about 0.1 eV.", "A label such as Ca1 counts that element's sites, in the structure's order.", "The formation energy is relative to fcc Ca, α-Ga and diamond Ge."], "structure": {"cell": {"a": 10.997, "b": 4.342, "c": 7.799, "beta": 115.15}, "sites": [["Ca", "2a", 0, 0, 0], ["Ca", "4i", 0.1792, 0, 0.6315], ["Ga", "4i", 0.3089, 0, 0.0651], ["Ge", "4i", 0.4714, 0, 0.6515]], "relaxed_in": "r²SCAN", "before_relaxation": {"source": "a calculated one from the Alexandria database", "space_group": "C2/m", "cell": {"a": 11.056, "b": 4.394, "c": 7.787, "beta": 114.68}, "sites": [["Ca", "2a", 0, 0, 0], ["Ca", "4i", 0.1786, 0, 0.6303], ["Ga", "4i", 0.3091, 0, 0.0665], ["Ge", "4i", 0.4694, 0, 0.6515]]}}, "values": {"formation_energy_eV_per_atom": -0.649, "energy_above_hull_meV_per_atom": 57, "cohesive_energy_eV_per_atom": 3.46, "band_gap_eV": 0.0, "states_at_fermi_level_per_eV_per_atom": 0.29, "unenhanced_sommerfeld_coefficient_mJ_per_K2_per_mol_of_atoms": 0.69, "density_g_per_cm3": 3.99, "volume_Å3_per_atom": 24.08, "magnetic_order": "none", "dimensions_of_bonding": 3, "is_polar": false, "nearest_neighbours_Å": {"Ga–Ge": 2.49, "Ca–Ge": 3.04, "Ca–Ga": 3.06}, "neighbours": {"Ca1": "6 Ga at 3.21 Å and 4 Ge at 3.39 Å", "Ca2": "5 Ge (2 at 3.04, 1 at 3.15 and 2 at 3.20 Å), 3 Ga (1 at 3.06 and 2 at 3.17 Å) and 3 Ca (1 at 3.59 and 2 at 3.75 Å)", "Ga": "1 Ge at 2.49 Å, 2 Ga at 2.51 Å and 6 Ca (1 at 3.06, 2 at 3.17 and 3 at 3.21 Å)", "Ge": "1 Ga at 2.49 Å, 1 Ge at 2.69 Å (Ga–Ge–Ge 106°) and 7 Ca at 3.04 to 3.39 Å"}, "lowest_mixture_of_other_formulas": [{"formula": "CaGe", "space_group": "Cmcm", "share_of_atoms": 0.571, "formation_energy_eV_per_atom": -0.757, "structure_is_from": "the Materials Project"}, {"formula": "CaGa2", "space_group": "P6_3/mmc", "share_of_atoms": 0.429, "formation_energy_eV_per_atom": -0.601, "structure_is_from": "the Materials Project"}], "energy_above_that_mixture_meV_per_atom": 41}, "notes_on_the_results": {"notes": ["The crystal lies 57 meV per atom above another structure of this formula, one built by analogy with a form of Ca₃Al₂Ge₂, in space group Immm. That structure has a formation energy of −0.706 eV per atom and 24.0 Å³ per atom, and is listed with 7 atoms in its primitive cell. On its own mesh of k-points, that structure's gap is zero in r²SCAN.", "No moments survive from a start with parallel spins.", "Its electrons could fill whole bands, but these overlap the next by at least 1.46 eV."]}, "run_times": {"relaxation_and_ground_state": ["The learned potential PET-MAD, first guess at the structure, which DFT may not use (7 atoms): 9 s on 4 vCPUs (Intel Xeon).", "r²SCAN single point, 3 runs (7 atoms): from 10 s (60 k-points, spin-polarised) to 15 s (192 k-points, spin-polarised, light settings) on 4 vCPUs (AMD EPYC), summing to 37 s.", "r²SCAN single point (7 atoms, 525 k-points): 10 s on 16 vCPUs (AMD EPYC).", "r²SCAN relaxation (7 atoms, 240 k-points, 6 steps): 13 s on 16 vCPUs (AMD EPYC).", "r²SCAN single point with band energies (7 atoms, 288 k-points, bands at 386 k-points): 10 s on 16 vCPUs (Intel Xeon).", "Together these used 12 vCPU-minutes."]}}